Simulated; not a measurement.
{"formula": "Zr6AuBi2", "space_group": "P-62m", "property": "relaxed structure and formation energy", "method": {"name": "r²SCAN", "program": "dft", "known_error": "On compounds other than oxides and halides in our tests, it missed measured formation enthalpies by 0.06 eV per atom and volumes by 1.6% on average. Its competing phases and elements may have used any of our builds. Put on one zero, their energies agreed within 0.13 meV per atom in nine of ten, but about one magnetic run in fifty ended in another state."}, "notes": ["A learned potential took the relaxation's first steps, and DFT finished it. No distortion of lower symmetry was looked for, except any that an order of spins or orbitals brings, so the crystal may be unstable against one.", "The values with spin–orbit coupling rest on a further run, with no atom moved. All the others leave it out.", "The hull is built from a list of measured and predicted phases of these elements, in the same method. Most of those were relaxed by a learned potential and then loosely by DFT, which in a few left the potential's cell as it was.", "In our tests the cohesive energies of 22 transition metals missed by 0.4 eV per atom on average, and a compound carries its elements' errors in proportion.", "Without spin–orbit coupling, which lowers free atoms of Tl, Pb, Bi and Po, the cohesive energy is too high.", "The states at the Fermi level are averaged over about 0.1 eV.", "A label such as Zr1 counts that element's sites, in the structure's order.", "The formation energy is relative to ω-Zr (lower in r²SCAN than its usual form), fcc Au and rhombohedral Bi.", "Our list of phases has no other structure of this formula, so none was compared."], "values": {"formation_energy_eV_per_atom": -0.461, "energy_above_hull_meV_per_atom": 0, "cohesive_energy_eV_per_atom": 5.14, "band_gap_eV": 0.0, "states_at_fermi_level_per_eV_per_atom": 0.63, "unenhanced_sommerfeld_coefficient_mJ_per_K2_per_mol_of_atoms": 1.47, "density_g_per_cm3": 9.29, "volume_Å3_per_atom": 23.09, "magnetic_order": "none", "formation_energy_with_spin_orbit_eV_per_atom": -0.456, "band_gap_with_spin_orbit_eV": 0.0, "states_at_fermi_level_with_spin_orbit_per_eV_per_atom": 0.62, "dimensions_of_bonding": 3, "is_polar": false, "nearest_neighbours_Å": {"Zr–Au": 2.75, "Zr–Bi": 3.03}, "neighbours": {"Zr1": "4 Bi at 3.08 Å, 1 Au at 3.18 Å and 6 Zr (2 at 3.36 and 4 at 3.37 Å)", "Zr2": "2 Au at 2.75 Å (88° apart), 2 Bi at 3.03 Å and 8 Zr (2 at 3.36, 4 at 3.37 and 2 at 3.41 Å)", "Au": "9 Zr (6 at 2.75 and 3 at 3.18 Å)", "Bi": "9 Zr (3 at 3.03 and 6 at 3.08 Å)"}, "shortest_distances_of_other_pairs_Å": {"Au–Au": 3.83, "Bi–Bi": 3.83}, "lowest_mixture_of_other_formulas": [{"formula": "Zr2Bi", "space_group": "I4/mmm", "share_of_atoms": 0.417, "formation_energy_eV_per_atom": -0.416, "structure_is_by_analogy": true}, {"formula": "Zr3Au", "space_group": "Pm-3n", "share_of_atoms": 0.333, "formation_energy_eV_per_atom": -0.375, "structure_is_from": "the Materials Project"}, {"formula": "Zr5AuBi3", "space_group": "P6_3/mcm", "share_of_atoms": 0.25, "formation_energy_eV_per_atom": -0.552, "structure_is_by_analogy": true}], "energy_above_that_mixture_meV_per_atom": -25}, "structure": {"cell": {"a": 7.91, "c": 3.835}, "sites": [["Zr", "3f", 0.4016, 0, 0], ["Zr", "3g", 0.7509, 0, 0.5], ["Au", "1a", 0, 0, 0], ["Bi", "2d", "1/3", "2/3", 0.5]], "relaxed_in": "r²SCAN", "before_relaxation": {"source": "a calculated one, made by putting other elements into a structure from the Materials Project or the Crystallography Open Database and relaxing it with the learned potential PET-OMat", "space_group": "P-62m", "cell": {"a": 7.922, "c": 3.853}, "sites": [["Zr", "3f", 0.4016, 0, 0], ["Zr", "3g", 0.7527, 0, 0.5], ["Au", "1a", 0, 0, 0], ["Bi", "2d", "1/3", "2/3", 0.5]]}}, "notes_on_the_results": {"notes": ["The relaxed crystal is itself among the listed phases, one built by analogy with a form of Zr₆CuBi₂.", "No lower state came from starting with parallel or opposed spins."]}, "run_times": {"relaxation_and_ground_state": ["The learned potential PET-MAD, first guess at the structure, which DFT may not use (9 atoms): 11 s on 4 vCPUs (AMD EPYC).", "r²SCAN single point, 11 runs (9 atoms): from 11 s (225 k-points, light settings) to 33 s (225 k-points, spin-polarised, light settings) on 4 vCPUs (AMD EPYC), summing to 3.7 min.", "r²SCAN single point, 2 runs (18 atoms, spin-polarised, light settings): 23 s (5×5×5 k-mesh) and 38 s (162 k-points) on 16 vCPUs (AMD EPYC).", "r²SCAN relaxation (9 atoms, 250 k-points, 5 steps): 28 s on 4 vCPUs (AMD EPYC).", "r²SCAN single point with band energies (9 atoms, 250 k-points, bands at 128 k-points): 11 s on 16 vCPUs (AMD EPYC).", "r²SCAN single point with density of states (9 atoms, 128 k-points, 1,024-point k-mesh for the density of states): 28 s on 4 vCPUs (AMD EPYC).", "r²SCAN+SOC single point with density of states (9 atoms, 128 k-points, 1,024-point k-mesh for the density of states): 35 s on 16 vCPUs (AMD EPYC).", "Together these used 48 vCPU-minutes."]}}